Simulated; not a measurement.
{"material": "A free film of tetragonal (P4₂/nmc) HfO2 with (110) faces, 6 layers of cations thick, at its crystal's own lattice, bare", "series": ["A free film of HfO2, about 1.5 nm thick, at its crystal's own lattice, bare. What changes is the phase and its face.", "A free film of HfO2 with faces that come from the fluorite cube's {100}, 6 layers of cations thick, at its crystal's own lattice, bare. What changes is the phase and its face.", "A free film of a compound in the phase tetragonal (P4₂/nmc) with (110) faces, 6 layers of cations thick, at its crystal's own lattice, bare. What changes is the compound.", "A free film of tetragonal (P4₂/nmc) HfO2 with (110) faces, at its crystal's own lattice, bare. What changes is the thickness.", "A free film of tetragonal (P4₂/nmc) HfO2 with (110) faces, 6 layers of cations thick, bare. What changes is the strain.", "A free film of tetragonal (P4₂/nmc) HfO2 with (110) faces, 6 layers of cations thick, at its crystal's own lattice, with both faces ended alike. What changes is the ending.", "A free film of tetragonal (P4₂/nmc) HfO2 with (110) faces, 6 layers of cations thick, at its crystal's own lattice, bare. What changes is the cell, in which a larger one allows more reconstructions."], "method": "Plane-wave PAW DFT in VASP 6.6.1, with static nuclei and a 600 eV cutoff, on a neutral periodic film of Hf12O24 with 14 Å of vacuum and a dipole correction. It was cut from the crystal's r²SCAN+rVV10 structure (indexed on a cell of 3.565, 3.565 and 5.157 Å at 90.0°, 90.0° and 90.0°), with a face of 5.042 × 5.157 Å at 90.0°. Energies are on a 2×2 k-mesh that is shifted off Γ. Levels are on a 2×2 one with Γ, which can miss a band's edge, and so are HSE06's energies, as differences from r²SCAN+rVV10's. One-shot HSE06 is HSE06's energy and levels on r²SCAN+rVV10's orbitals, without self-consistency. There is no vibrational energy, substrate or electrode. The learned potential PET-MAD, with an electrostatic term of ours, relaxed 145 arrangements of a face on 1 cut between the layers of cations, with the inside held, and then 50 whole films. It also relaxed 25 starts made from the forms that like films take at another thickness or strain, in a smaller cell or in a like compound. With steps from PET-MAD, r²SCAN+rVV10 relaxed 8 structures, and this is the lowest that keeps the phase. The others ended -0.96, -0.96, -1.10, -1.10, -1.10, -1.10 and -2.29 eV from it. No larger cell was searched, and no other phase unless this film or a like one fell into it. It was held to the symmetry that it was cut with. The other functionals' values are single points on that structure and on its crystal's. By our own marks, a film keeps its phase if at most a twentieth of its middle layers' bonds break, as few are new, and as vectors they lie within 0.3 Å of the crystal's on average, and keep 40% of the differences between their lengths. A bond that moves by over 1.2 Å counts as broken.", "known_errors": ["r²SCAN+rVV10's bare surface energies, as means over Wulff shapes, against 17 measured on oxides, nearly all by calorimetry on powders: 28% off on average (our mark is 25%), and 7 are too large in size; the changes between them are 79% off (mark 50%), and 37 of 49 go the right way. This missed our marks. The measurements disagree too: monoclinic ZrO2 has 3.45 J/m² by its heat of solution (Radha et al., 2009), and 1.93 by that of adsorbing water (Drazin and Castro, 2015).", "r²SCAN+rVV10's shifts of the outer atoms, against 18 from diffraction on TiO2, Al2O3, MgO and ZnO: 64% off on average (our mark is 40%), and 12 are too large in size; 16 of 18 have the right sign. This missed our marks.", "The crystals' ionisation energies in HSE06, one-shot or self-consistent, against 9 from photoemission on oxides and GaN: 7% off on average (our mark is 10%), and 3 are too large in size; the changes between them are 71% off (mark 50%), and 24 of 27 go the right way. This missed our marks.", "A search with twice the effort, from another seed, found a lower form, by over 0.02 J/m², in 0 of 40 bare films that keep their phase. The largest gain was 0.00 J/m², or 0% of their mean surface energy.", "The records give the forms so found, but a film with no such start may have missed as much.", "In PBEsol, Quantum ESPRESSO's energies for each area differ from VASP's by 1.1% on average, in 82 of our bare films.", "On average over the 348 of our bare HfO2 films that had both, one-shot HSE06 differs from self-consistent HSE06 by 0.3% in the energy for each area, +0.05 eV (+0.6%) in the ionisation energy and +0.13 eV (+2.5%) in the gap.", "Another code, our DFT code, with its own PAW files, puts the polar, antipolar and tetragonal crystals' r²SCAN+rVV10 energies over the monoclinic's within 2.1 meV per cation of VASP's, and within 3.5%."], "thickness_at_the_crystal's_density_nm": 1.51, "r²SCAN+rVV10_phase": "Of the 48 bonds that its middle has as cut, it has broken 0, and it has made 0 new. As vectors they lie 0.15 Å from the crystal's, and have 96% of the differences between their lengths. The coordination there is 6.6. So it keeps its phase, but only while its symmetry is held. Without its symmetry, the lowest film that was found lies 2.29 eV a cell (191 meV per cation) lower in r²SCAN+rVV10, at the same lattice. Of the 48 bonds that that one's middle has as cut, it has broken 6, and it has made 0 new. As vectors they lie 0.74 Å from the crystal's, and have -39% of the differences between their lengths. The coordination there is 6.5. So it has left its phase, as it was cut. Of the compound's crystals that we calculated, each turned and strained to fit, the nearest to its middle is monoclinic (P2₁/c), with the atoms a root-mean-square 0.18 Å off, and the next is non-polar orthorhombic (Pbcn), at 0.33 Å. That is no close fit.", "energies": {"about": "The film's energy over that of its crystal, for the area of its two faces, so it's their mean.", "surface_energy_J_per_m2": {"r²SCAN+rVV10": 2.286, "r²SCAN": 2.0, "PBEsol": 1.924, "LDA": 2.254, "one-shot HSE06": 1.866, "HSE06": 1.862, "spread_as_percent_of_the_main_value": 19}, "the_compound's_usual_phase": "monoclinic (P2₁/c)", "the_film's_energy_over_that_phase's_crystal_meV_per_cation": {"r²SCAN+rVV10": 746.0, "r²SCAN": 688.5, "PBEsol": 655.2, "LDA": 724.1, "one-shot HSE06": 660.2, "HSE06": 658.4}, "its_own_crystal's_part_of_that_meV_per_cation": {"r²SCAN+rVV10": 127.8, "r²SCAN": 147.5, "PBEsol": 134.8, "LDA": 114.6, "one-shot HSE06": 155.5, "HSE06": 154.7}}, "r²SCAN+rVV10_stress": {"about": "The film's stress beyond its crystal's, as the mean of its two faces. It's positive where a face would shrink, and x is along the cell's first axis.", "surface_stress_N_per_m": {"xx": 4.36, "yy": 6.72, "xy": 0.02}}, "levels_eV": {"the_top's_vacuum_over_the_bottom's": {"r²SCAN+rVV10": 0.0, "r²SCAN": 0.0, "PBEsol": 0.0, "LDA": 0.0, "HSE06": 0.0}, "about_the_edges": "Against the vacuum beside each face. The film's own edges are its last filled and first empty levels, wherever in the film they lie. The crystal's edges are those of the bulk, placed by the mean potential at the middle layers' cations, so they leave out surface states and confinement.", "the_film's_own_edges": {"r²SCAN+rVV10": {"top": {"ionisation_energy": 7.5, "electron_affinity": 3.59}, "bottom": {"ionisation_energy": 7.5, "electron_affinity": 3.59}, "gap": 3.91}, "one-shot HSE06": {"top": {"ionisation_energy": 8.28, "electron_affinity": 3.1}, "bottom": {"ionisation_energy": 8.28, "electron_affinity": 3.1}, "gap": 5.18}, "HSE06": {"top": {"ionisation_energy": 8.23, "electron_affinity": 3.17}, "bottom": {"ionisation_energy": 8.23, "electron_affinity": 3.17}, "gap": 5.05}}, "the_crystal's_edges": {"r²SCAN+rVV10": {"top": {"ionisation_energy": 8.3, "electron_affinity": 3.13}, "bottom": {"ionisation_energy": 8.3, "electron_affinity": 3.13}, "gap": 5.17}, "one-shot HSE06": {"top": {"ionisation_energy": 9.01, "electron_affinity": 2.67}, "bottom": {"ionisation_energy": 9.01, "electron_affinity": 2.67}, "gap": 6.34}, "HSE06": {"top": {"ionisation_energy": 9.04, "electron_affinity": 2.8}, "bottom": {"ionisation_energy": 9.04, "electron_affinity": 2.8}, "gap": 6.24}}}, "r²SCAN+rVV10_structure": {"about": "Coordinations are Hoppe's effective ones, with their weighted bond lengths. An anion's charge is Bader's, with its hydrogens'. A face's anions are those down to 1.2 Å under its outer layer of cations.", "space_group_within_0.05_A": "P222_1", "its_cut_leaves_two_like_faces": true, "the_crystal": {"coordination": 6.8, "bond_A": 2.143, "bader_charge_e": 2.67, "anions": ["8 O on 4 cations at 2.21 Å, -1.33 e"]}, "layers_of_cations_from_the_top": {"coordination": [4.9, 6.3, 6.6, 6.6, 6.3, 4.9], "bond_A": [2.072, 2.138, 2.141, 2.141, 2.138, 2.072], "bader_charge_e": [2.6, 2.67, 2.66, 2.66, 2.67, 2.59]}, "spacings_between_them_A": [2.581, 2.55, 2.537, 2.55, 2.581], "their_changes_from_the_crystal's_percent": [2.4, 1.1, 0.6, 1.1, 2.4], "each_face's_anions_and_any_foreign_ones_inside": {"top": ["2 O on 2 cations at 2.03 Å, -1.27 e", "2 O on 4 cations at 2.24 Å, -1.34 e"], "bottom": ["2 O on 2 cations at 2.03 Å, -1.27 e", "2 O on 4 cations at 2.24 Å, -1.34 e"]}, "cell_A": [[5.042, 0.0, 0.0], [0.0, 5.157, 0.0], [0.0, 0.0, 28.7]], "fractional_positions": {"O": "0.7490 0.2455 0.7557; 0.2510 0.7545 0.7557; 0.2505 0.2674 0.6896; 0.7495 0.7326 0.6896; 0.2369 0.7730 0.6676; 0.7631 0.2270 0.6676; 0.7587 0.7887 0.5948; 0.2413 0.2113 0.5948; 0.7565 0.2992 0.5828; 0.2435 0.7008 0.5828; 0.2500 0.2942 0.5000; 0.2500 0.8105 0.5000; 0.7500 0.1895 0.5000; 0.7500 0.7058 0.5000; 0.7435 0.2992 0.4172; 0.2565 0.7008 0.4172; 0.7413 0.7887 0.4052; 0.2587 0.2113 0.4052; 0.2631 0.7730 0.3324; 0.7369 0.2270 0.3324; 0.2495 0.2674 0.3104; 0.7505 0.7326 0.3104; 0.7510 0.2455 0.2443; 0.2490 0.7545 0.2443", "Hf": "0.5000 0.5000 0.7250; 0.0000 0.0000 0.7209; 0.5000 0.0000 0.6338; 0.0000 0.5000 0.6323; 0.0000 0.0000 0.5463; 0.5000 0.5000 0.5421; 0.0000 0.5000 0.4579; 0.5000 0.0000 0.4537; 0.5000 0.5000 0.3677; 0.0000 0.0000 0.3662; 0.5000 0.0000 0.2791; 0.0000 0.5000 0.2750"}}, "run_times": ["a crystal's r²SCAN+rVV10 relaxation in VASP, with steps from PET-MAD, 6 runs (12 atoms): 264 to 519 s each on 8 vCPUs (AMD EPYC).", "a search of the faces with the learned potential PET-MAD, 2 runs (36 atoms): 266 to 581 s each on 16 vCPUs (AMD EPYC).", "a film's r²SCAN+rVV10 relaxation in VASP, with steps from PET-MAD, 14 runs (36 atoms): 452 to 2,230 s each on 16 vCPUs (AMD EPYC, Intel Xeon).", "relaxations with the learned potential PET-MAD, 3 runs (36 atoms): 98 to 121 s each on 8 vCPUs (AMD EPYC, Intel Xeon).", "a film's single points in VASP, in r²SCAN+rVV10, r²SCAN, PBEsol and the LDA, with Bader's charges by critic2 (36 atoms): 549 s on 16 vCPUs (AMD EPYC).", "a film's one-shot HSE06 single point in VASP, after one in r²SCAN+rVV10 (36 atoms): 351 s on 16 vCPUs (AMD EPYC).", "a film's HSE06 single point in VASP, after one in r²SCAN+rVV10 (36 atoms): 1,329 s on 32 vCPUs (AMD EPYC).", "a crystal's single points in VASP, in r²SCAN+rVV10, r²SCAN, PBEsol and the LDA, with Bader's charges by critic2, 2 runs (12 atoms): 212 to 288 s each on 8 vCPUs (AMD EPYC).", "a crystal's one-shot HSE06 single point in VASP, after one in r²SCAN+rVV10, 3 runs (12 atoms): 132 to 157 s each on 8 vCPUs (AMD EPYC).", "a crystal's HSE06 single point in VASP, after one in r²SCAN+rVV10 (12 atoms): 391 s on 16 vCPUs (Intel Xeon).", "a crystal's HSE06 single point in VASP, after one in r²SCAN+rVV10, 2 runs (12 atoms): 583 to 947 s each on 32 vCPUs (AMD EPYC).", "a crystal's r²SCAN+rVV10 relaxation in VASP, with steps from PET-MAD, 3 runs (12 to 24 atoms): 415 to 482 s each on 16 vCPUs (AMD EPYC).", "a crystal's single points in VASP, in r²SCAN+rVV10, r²SCAN, PBEsol and the LDA, with Bader's charges by critic2 (12 atoms): 176 s on 16 vCPUs (AMD EPYC)."]}